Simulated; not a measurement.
{"formula": "Y4Si2O7S3", "space_group": "I4_1/amd", "property": "point defect", "of": {"defect": "N on S's site", "site": ["S", "16f", 0.3535, 0, 0]}, "method": {"name": "r²SCAN supercell at one k-point, searched from several starting structures in PBEsol, corrected for its size, and set against HSE06's band edges", "program": "VASP 6.6.1, with our DFT code for the band edges and the permittivity, and pydefect 0.10.1 for the correction", "known_error": "Twenty-four acceptors' levels were 0.26 eV from measured ones on average, and mostly too deep; formation energies were 0.5 eV off for Schottky and Frenkel pairs, nearly all in halides, and a like calculation of neutral oxygen vacancies was 0.8 eV off."}, "notes": ["N₂ and O₂ are taken as no richer than at 1000 K and 1 bar, and all else is at 0 K.", "The remaining notes are on the crystal's structure and ground state.", "The gap in r²SCAN is typically 20 to 30% too narrow, by our tests."], "caution": "Some of these results are doubtful; see the notes after them.", "structure": {"origin_choice": 2, "cell": {"a": 11.674, "c": 13.638}, "sites": [["Y", "16g", 0.1718, 0.4218, 0.875], ["Y", "16h", 0, 0.0136, 0.3409], ["Si", "16h", 0, 0.1249, 0.0961], ["O", "8e", 0, 0.25, 0.1482], ["O", "16h", 0, 0.0178, 0.1738], ["O", "32i", 0.1224, 0.1089, 0.0415], ["S", "4a", 0, 0.75, 0.125], ["S", "4b", 0, 0.25, 0.375], ["S", "16f", 0.3535, 0, 0]], "relaxed_in": "r²SCAN", "starting_structure": "a measured one from the Crystallography Open Database"}, "values": {"host_band_gap_eV": 3.53, "stable_charges": [0, -1], "transition_levels": [{"charges": "0/-1", "above_valence_band_eV": 0.84, "below_conduction_band_eV": 2.7}], "formation_energy_with_fermi_level_at_valence_band_top_eV": {"0": 3.85, "-1": 4.68}, "formation_energy_with_fermi_level_in_mid_gap_eV": 2.92, "growth_for_these_energies": {"favours_the_defect": "most", "chemical_potentials_from_elements_at_0_K_eV": {"N": -1.03, "S": -0.97}, "in_equilibrium_with": ["N₂ gas at 1000 K and 1 bar", "solid Y₂S₃ (structure by analogy)", "solid Y₂SiO₄S (structure by analogy)", "solid Si₂ON₂ from the Materials Project"]}, "unpaired_electrons": {"0": 1, "-1": 0}, "capture_of_a_carrier": {"charge_before": 0, "captures": "electron", "zero_phonon_line_eV": 2.7, "relaxation_energy_eV": 0.98, "mean_phonon_energy_meV": 35, "huang_rhys_factor": 28.2, "classical_barrier_to_nonradiative_capture_eV": 0.75, "emission_peak_if_radiative_eV": 1.71, "emission_width_at_300_K_eV": 0.57}}, "ground_state": {"method": "r²SCAN", "program": "our DFT code", "energy_above_hull_meV_per_atom": 0, "magnetic_order": "none"}, "notes_on_the_results": {"notes": ["Charges from +1 to −1 were calculated, in a supercell of 64 atoms whose images lie 10.7 Å apart. There, at one mean-value k-point, away from Γ, VASP relaxed ten defect structures with PBEsol, and then, with r²SCAN, the best at each charge that the defect held. A relaxation stops, often at its first step in the second functional, once it is predicted to gain under 4 meV more in the first or 8 meV in the second, and that gain is counted. One that runs out of steps may have up to 50 meV left. The size correction (after Kumagai and Oba) uses a static permittivity of 16.4 to 19.5 by axis. Of three sites it is on the one that is lowest at a charge of −1, by 0.03 and 0.90 eV in PBEsol. Its other charges were started only there, and on another site its levels may differ.", "Aligned by the mean electrostatic potential, HSE06's valence-band top lies 0.43 eV below r²SCAN's, and its conduction-band bottom 0.13 eV above r²SCAN's, whose gap is 2.97 eV with the supercell's settings. Unless it is said below, a deep level stays put while those edges move, so its depth changes by that edge's shift.", "At a charge of −1, it has 6 Y at 2.24 to 3.37 Å and 6 O at 2.99 to 3.26 Å, where S had 6 Y at 2.77 to 3.34 Å and 6 O at 3.03 to 3.25 Å. At a charge of 0, with one unpaired electron and 80% of the atoms' spin on one N, it has 6 Y at 2.42 to 3.45 Å and 6 O at 3.04 to 3.24 Å, where S had 6 Y at 2.77 to 3.34 Å and 6 O at 3.03 to 3.25 Å.", "At a charge of 0 the defect can capture an electron from the conduction-band bottom, which frees 2.70 eV. The atoms then move, by 3.9 amu^½ Å in mass-weighted distance, and give 0.98 eV to phonons, so the emission peaks at 1.71 eV. Of that relaxation, 0.35 eV is the correction for the cell's size, mostly for the ions' polarisation beyond it. The motion and its forces are only those within the cell. By the forces that set off that motion, the phonons' mean energy is 35 meV, and so the Huang–Rhys factor is 28. That makes the band 0.44 eV wide at half its height in the cold, and 0.57 eV at 300 K. The two states' parabolas cross 0.75 eV up, which is the classical barrier to capture without light. Any error in HSE06's gap passes into these energies. Stiff modes rule the phonons' mean energy, so the Huang–Rhys factor is a lower bound. In our tests in GaN, this method's emission peaks were 0.15 to 0.9 eV too low.", "With the Fermi level at the valence-band top, the formation energy is 5.03 eV at a charge of +1. By these runs that charge is never stable, and in a larger cell the defect may not keep it.", "Only the nearest neighbours are listed, so longer bonds may be left out. HSE06 often makes so wide a gap too narrow, by a few tenths of an eV or, in the widest, by over 2 eV, so levels may lie further from one edge or both than is given, and one just inside the true gap may be missed. The edges' error also passes into the formation energies of charged states, and of those with a shallow or localised carrier."]}, "run_times": {"this_property": ["Our DFT code, r²SCAN single point (64 atoms, 16 k-points): 24 s on 4 vCPUs (Intel Xeon 6975P-C).", "Our DFT code, HSE06 single point with band energies (64 atoms, 16 k-points, bands at 1 k-point): 4.5 min on 32 vCPUs (AMD EPYC).", "Our DFT code, r²SCAN single point with band energies (64 atoms, 3×3×3 k-mesh, bands at 4 k-points): 14 s on 16 vCPUs (AMD EPYC).", "Our DFT code, r²SCAN DFPT Γ-point phonons, permittivity and Born charges with their ground state (64 atoms, 16 k-points, further k-points of its own for the field's response): 3.7 min on 16 vCPUs (AMD EPYC).", "pydefect, finite-size charge corrections, 12 runs: 2 to 3 s each on 4 vCPUs (AMD EPYC), summing to 26 s.", "Its runs, timed or not, include those on the perfect crystal, and any on an element, but not those behind its hull of competing phases."]}}